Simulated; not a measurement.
{"formula": "Ba2SrAl2P4", "space_group": "C2/m", "property": "effective masses", "method": {"name": "r²SCAN+rVV10 without spin–orbit coupling or phonons, as the bare bands' conductivity masses, averaged over each edge's carriers at 300 K", "program": "The DFT code and BoltzTraP2 26.3.1", "known_error": "In our tests against HSE06 with spin–orbit coupling, r²SCAN's mean masses were 8% off for the electrons of 12 semiconductors and 13% off for the holes of nine, which were mostly too light."}, "notes": ["A carrier's mass is the harmonic mean over directions.", "The distance to the next band is the least at one k-point, among the states within 0.1 eV of the edge.", "Coordinates of k are in the reciprocal axes of the conventional cell."], "caution": "The crystal's structure or ground state is in some doubt; see the notes after the results.", "structure": {"cell": {"a": 15.961, "b": 4.06, "c": 7.732, "beta": 111.05}, "sites": [["Ba", "4i", 0.1235, 0, 0.5438], ["Sr", "2a", 0, 0, 0], ["Al", "4i", 0.3275, 0, 0.0269], ["P", "4i", 0.2125, 0, 0.1707], ["P", "4i", 0.4684, 0, 0.2558]], "relaxed_in": "r²SCAN+rVV10", "starting_structure": "a calculated one from the Alexandria database"}, "values": {"electron_mass_mₑ": 0.37, "electron_masses_by_direction_mₑ": {"along b": 0.17, "along c": 0.65, "normal to the bc plane": 1.2}, "electron_density_of_states_mass_mₑ": 0.49, "effective_density_of_conduction_states_at_300_K_per_cm3": 8.7e+18, "conduction_bottom_at": "zone-boundary point k = (1, 0, 0)", "distance_to_the_next_conduction_band_eV": 1.06, "hole_mass_mₑ": 0.7, "hole_masses_by_direction_mₑ": {"at 10° from the normal to the ab plane": 0.48, "along b": 0.7, "at 10° from a": 1.2}, "hole_density_of_states_mass_mₑ": 1.2, "effective_density_of_valence_states_at_300_K_per_cm3": 3.3e+19, "valence_top_at": "near k = (1, 0.12, 0)", "distance_to_the_next_valence_band_eV": 0.25}, "ground_state": {"method": "r²SCAN+rVV10", "program": "dft", "energy_above_hull_meV_per_atom": 30, "magnetic_order": "none"}, "notes_on_the_results": {"notes": ["The remaining notes are on the crystal's structure and ground state.", "At its size, the gap in r²SCAN+rVV10 is typically 20 to 40% too narrow, by our tests, and can be under half the real one."]}, "run_times": {"this_property": ["r²SCAN+rVV10 single point with band energies, 5 runs (9 atoms, 96 k-points): from 6 s (bands at 69 k-points) to 13 s (bands at 320 k-points) on 16 vCPUs (AMD EPYC), summing to 55 s.", "r²SCAN+rVV10 single point with band energies (9 atoms, 96 k-points, bands at 1 k-point): 9 s on 4 vCPUs (AMD EPYC).", "BoltzTraP2, band interpolation and Boltzmann transport (9 atoms, 3 bands, 532 irreducible k-points): 4 s on 4 vCPUs (Intel Xeon).", "Together these used 16 vCPU-minutes."]}}